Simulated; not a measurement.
{"material": "AlN with In on 16.7% of the cation sites, with the dopants confined to every second basal plane, stress-free", "wanted": "its permittivity, stiffness and piezoelectric constants", "series": ["AlN with 8 In on cation sites, in a cell of 48 formula units, stress-free: the dopants' arrangement changes", "AlN with 8 X on cation sites, in a cell of 48 formula units, with the dopants confined to every second basal plane, stress-free: the element X changes", "AlN with n In on cation sites, in a cell of 48 formula units, with the dopants confined to every second basal plane, stress-free: the number n changes"], "method": "Plane-wave PAW DFT in our DFT code, at 0 K, in a neutral periodic cell of 48 formula units, Al40In8N48, with a smooth cutoff centred at 570 eV (510 in HSE06). Structures were searched with the learned potential PET-MAD, and relaxed on the forces of r²SCAN+rVV10. The cell's a and c are relaxed, and it keeps its hexagonal shape. Values in r²SCAN, PBEsol, LDA and HSE06 are each relaxed again in that functional, on its own lattice. Gaps are between the last filled and the first empty level on four k-points that include Γ, after a search for lower electronic states. Optical permittivities and Born charges are by perturbation theory, on k-points that our DFT code refines. The ions' harmonic response, the stiffness and the Berry phases are by finite differences on the k-point (¼, ¼, ¼), and in HSE06 on those four points.", "definitions": "Permittivities are relative and at fixed strain, stiffnesses are at fixed field, and piezoelectric constants are the proper ones. All are those of one domain, with no part from moving walls, hopping defects or a change of phase. Axis 3 is c, from a cation to the anion that it bonds along c, and the tensors are averaged about it. d33f = e33/C33 and e31f = e31 − e33·C13/C33 are a clamped film's, kt² = e33²/(e33² + ε₀·ε33·C33), and the sound speed is the longitudinal one at open circuit. The effective polar frequency is that at which one vibration with all the Born charges' strength would give the ions' part of the permittivity. The shifts are means along axis 3, for a field or a strain along it, and linearity is tested only there. Coordinations are Hoppe's effective ones.", "known_errors": ["Mean errors of r²SCAN+rVV10 against measurements at room temperature, with marks that were set beforehand: undoped wurtzites' stiffness, 5% on 15 values (mark 10%); undoped wurtzites' piezoelectric constants, 17% on 6 values (mark 20%); undoped wurtzites' static permittivity, 8% on 5 values (mark 15%); AlScN's stiffness, 5% on 14 values (mark 10%) and 8% on 6 changes with doping (mark 50%); AlScN's piezoelectric constants e, 10% on 11 values (mark 20%) and 22% on 2 changes with doping (mark 50%); AlScN's piezoelectric constants d, 13% on 7 values (mark 30%); d33 in wurtzite alloys other than AlScN, 57% on 4 values (mark 30%), which misses; their gain in d33, 37% on 6 changes with doping (mark 50%); AlN alloys' coupling, 36% on 7 values (mark 30%) and 65% on 2 changes with doping (mark 50%), which misses; AlN alloys' sound speed, 6% on 5 values (mark 7%) and 20% on 3 changes with doping (mark 50%); AlN alloys' static permittivity, 19% on 8 values (mark 20%); wurtzites' optical permittivity, 12% on 11 values (mark 10%) and 37% on 5 changes with doping (mark 50%), which misses.", "For AlN and its alloys alone, the sizes were off by these amounts: static permittivity −35 to +15% (9 values); constants e −13 to +24% (14 values); constants d −22 to +28% (9 values); coupling −4 to +94% (7 values); stiffness −16 to +14% (19 values); optical permittivity −6 to −3% (3 values).", "Most alloys' measured values are films' or resonators', and laboratories differ by up to about half, so that error may not all be the method's. Strained films, GaN's piezoelectric constants and hosts other than AlN, GaN and ZnO weren't checked against measurements.", "Against denser k-meshes, in three alloys, the semilocal permittivities, stiffnesses and e33 moved by 0.2% at most, and the shears' e by under 2%.", "In 8 polar cells VASP, along our DFT code's patterns of shifts, differed on average by 12.6% in the ions' part of ε33, 1.2% in e33 and 0.3% in C33.", "In 12 nitride alloys, the standard deviation between two or three quasi-random arrangements was 0 to 8% in e33, 1 to 12% in d33f and 0 to 5% in ε33."], "phases": {"wurtzite": {"static_permittivity_33": {"r²SCAN+rVV10": 9.61, "r²SCAN": 9.65, "PBEsol": 10.28, "LDA": 9.97, "HSE06": 9.52}, "static_permittivity_11": {"r²SCAN+rVV10": 8.44, "r²SCAN": 8.47, "PBEsol": 8.99, "LDA": 8.75, "HSE06": 8.35}, "optical_permittivity_33": {"r²SCAN+rVV10": 4.8, "r²SCAN": 4.78, "PBEsol": 5.24, "LDA": 5.11, "HSE06": 4.65}, "optical_permittivity_11": {"r²SCAN+rVV10": 4.58, "r²SCAN": 4.56, "PBEsol": 4.98, "LDA": 4.87, "HSE06": 4.46}, "e33_C_per_m2": {"r²SCAN+rVV10": 1.32, "r²SCAN": 1.27, "PBEsol": 1.36, "LDA": 1.41, "HSE06": 1.32}, "e31_C_per_m2": {"r²SCAN+rVV10": -0.58, "r²SCAN": -0.56, "PBEsol": -0.6, "LDA": -0.63, "HSE06": -0.57}, "e15_C_per_m2": {"r²SCAN+rVV10": -0.37, "r²SCAN": -0.35, "PBEsol": -0.38, "LDA": -0.4, "HSE06": -0.36}, "d33_pm_per_V": {"r²SCAN+rVV10": 4.9, "r²SCAN": 4.7, "PBEsol": 5.5, "LDA": 5.4, "HSE06": 4.9}, "d31_pm_per_V": {"r²SCAN+rVV10": -2.2, "r²SCAN": -2.1, "PBEsol": -2.5, "LDA": -2.5, "HSE06": -2.2}, "d15_pm_per_V": {"r²SCAN+rVV10": -3.6, "r²SCAN": -3.4, "PBEsol": -4.1, "LDA": -4.1, "HSE06": -3.5}, "d33f_pm_per_V": {"r²SCAN+rVV10": 3.6, "r²SCAN": 3.49, "PBEsol": 3.96, "LDA": 3.91, "HSE06": 3.62}, "e31f_C_per_m2": {"r²SCAN+rVV10": -0.96, "r²SCAN": -0.92, "PBEsol": -1.01, "LDA": -1.05, "HSE06": -0.96}, "thickness_coupling_kt2_percent": {"r²SCAN+rVV10": 5.3, "r²SCAN": 4.9, "PBEsol": 5.6, "LDA": 5.9, "HSE06": 5.4}, "C33_GPa": {"r²SCAN+rVV10": 367, "r²SCAN": 365, "PBEsol": 343, "LDA": 360, "HSE06": 366}, "C11_GPa": {"r²SCAN+rVV10": 362, "r²SCAN": 360, "PBEsol": 337, "LDA": 354, "HSE06": 362}, "C12_GPa": {"r²SCAN+rVV10": 134, "r²SCAN": 131, "PBEsol": 128, "LDA": 136, "HSE06": 133}, "C13_GPa": {"r²SCAN+rVV10": 106, "r²SCAN": 103, "PBEsol": 103, "LDA": 110, "HSE06": 107}, "C44_GPa": {"r²SCAN+rVV10": 102, "r²SCAN": 103, "PBEsol": 93, "LDA": 97, "HSE06": 104}, "sound_speed_along_c_km_per_s": {"r²SCAN+rVV10": 9.67, "r²SCAN": 9.64, "PBEsol": 9.38, "LDA": 9.52, "HSE06": 9.65}, "gap_eV": {"r²SCAN+rVV10": 3.22, "r²SCAN": 3.23, "PBEsol": 2.67, "LDA": 2.86, "HSE06": 4.05}, "lattice_constants_A": {"r²SCAN+rVV10": [3.171, 5.112], "r²SCAN": [3.176, 5.12], "PBEsol": [3.178, 5.123], "LDA": [3.153, 5.084], "HSE06": [3.172, 5.107]}, "what_explains_them_in_r²SCAN+rVV10": {"c_over_a": 1.612, "mean_u": 0.3794, "least_and_most_buckling_of_a_column_A": [0.41, 0.71], "volume_per_cation_site_A3": 22.26, "density_g_per_cm3": 4.149, "by_element": {"Al": {"coordination": 4.0, "bond_A": 1.902, "bader_charge_e": 2.5, "born_charge_11_33_e": [2.56, 2.7], "shift_against_N_pm_per_MV_per_cm": 0.21, "shift_against_N_pm_per_percent_of_strain": 0.83}, "In": {"coordination": 4.0, "bond_A": 2.104, "bader_charge_e": 1.55, "born_charge_11_33_e": [2.64, 2.83], "shift_against_N_pm_per_MV_per_cm": 0.27, "shift_against_N_pm_per_percent_of_strain": 1.46}, "N": {"coordination": 3.8, "bond_A": 1.919, "bader_charge_e": -2.34, "born_charge_11_33_e": [-2.57, -2.72]}}, "largest_shear_stress_that_the_held_shape_leaves_GPa": 0.2, "effective_polar_frequency_11_33_per_cm": [626, 593], "ions'_part_of_the_permittivity_33": {"linear": 4.82, "between fields of ±1 MV/cm": 4.81}, "with_the_ions_clamped": {"e33_C_per_m2": -0.52, "C33_GPa": 454}, "ions'_part_of_e33_C_per_m2": {"linear": 1.84, "between strains of ±0.5%": 1.85}}}}, "changes": {"from": "AlN with In on 16.7% of the cation sites, stress-free", "the wurtzite phase's static permittivity along c": {"r²SCAN+rVV10": -0.17, "r²SCAN": -0.17, "PBEsol": -0.15, "LDA": -0.15, "HSE06": -0.17, "methods_agree_on_the_sign": "yes"}, "the wurtzite phase's e33, in C/m²": {"r²SCAN+rVV10": -0.05, "r²SCAN": -0.05, "PBEsol": -0.04, "LDA": -0.04, "HSE06": -0.05, "methods_agree_on_the_sign": "yes"}, "the wurtzite phase's d33 with its plane clamped, in pm/V": {"r²SCAN+rVV10": -0.2, "r²SCAN": -0.18, "PBEsol": -0.18, "LDA": -0.19, "HSE06": -0.17, "methods_agree_on_the_sign": "yes"}, "the wurtzite phase's thickness coupling kt², in %": {"r²SCAN+rVV10": -0.4, "r²SCAN": -0.4, "PBEsol": -0.3, "LDA": -0.3, "HSE06": -0.3, "methods_agree_on_the_sign": "yes"}, "the wurtzite phase's C33, in GPa": {"r²SCAN+rVV10": 6, "r²SCAN": 6, "PBEsol": 6, "LDA": 5, "HSE06": 6, "methods_agree_on_the_sign": "yes"}}, "r²SCAN+rVV10_structure_of_the_wurtzite_phase": {"cell_A": [[9.514, 0.0, 0.0], [0.0, 10.985, 0.0], [0.0, 0.0, 10.225]], "fractional_positions": {"Al": "0.9979 0.0091 0.9985; 0.1616 0.2533 0.9993; 0.9983 0.1676 0.2485; 0.1629 0.4155 0.2448; 0.9939 0.0064 0.5007; 0.1587 0.2529 0.4986; 0.9993 0.1690 0.7486; 0.1639 0.4160 0.7538; 0.9976 0.4924 0.9991; 0.9964 0.6616 0.2564; 0.1608 0.9195 0.2521; 0.9917 0.4934 0.4990; 0.9976 0.6612 0.7459; 0.1623 0.9203 0.7521; 0.3317 0.1720 0.2567; 0.5042 0.4177 0.2509; 0.5053 0.2531 0.4997; 0.3307 0.1716 0.7455; 0.5021 0.4190 0.7505; 0.3336 0.4989 0.9989; 0.5029 0.7415 0.9991; 0.3378 0.6669 0.2467; 0.5044 0.9128 0.2566; 0.5086 0.7473 0.5007; 0.3368 0.6660 0.7558; 0.5021 0.9125 0.7464; 0.8363 0.2535 0.9979; 0.6688 0.1670 0.2596; 0.8319 0.4159 0.2484; 0.6719 0.9985 0.5011; 0.8331 0.2506 0.4988; 0.6692 0.1680 0.7403; 0.8330 0.4154 0.7487; 0.6681 0.5008 0.9976; 0.6660 0.6651 0.2544; 0.8362 0.9174 0.2598; 0.6725 0.4985 0.4994; 0.8300 0.7479 0.4996; 0.6657 0.6643 0.7454; 0.8368 0.9177 0.7411", "In": "0.1630 0.7470 0.0003; 0.1639 0.7494 0.5001; 0.3344 0.0015 0.0020; 0.5023 0.2550 0.0011; 0.3368 0.0043 0.4987; 0.3330 0.4949 0.4988; 0.6713 0.0007 0.0013; 0.8326 0.7489 0.0009", "N": "0.9965 0.0018 0.1872; 0.1657 0.2486 0.1874; 0.9960 0.1684 0.4366; 0.1471 0.4111 0.4297; 0.0009 0.0044 0.6855; 0.1636 0.2525 0.6862; 0.9992 0.1726 0.9383; 0.1656 0.4164 0.9424; 0.9973 0.4991 0.1865; 0.1641 0.7491 0.2108; 0.9823 0.6539 0.4397; 0.1477 0.9287 0.4322; 0.9994 0.4960 0.6862; 0.1671 0.7501 0.7099; 0.9967 0.6444 0.9266; 0.1491 0.9261 0.9334; 0.3354 0.0009 0.2137; 0.5021 0.2490 0.2084; 0.3319 0.1895 0.4400; 0.5199 0.4114 0.4345; 0.3340 0.0009 0.7076; 0.5002 0.2525 0.6883; 0.3177 0.1790 0.9276; 0.5017 0.4331 0.9346; 0.3338 0.4980 0.1904; 0.5038 0.7499 0.1867; 0.3519 0.6742 0.4281; 0.5190 0.9077 0.4398; 0.3313 0.4994 0.7065; 0.4995 0.7470 0.6862; 0.3460 0.6588 0.9398; 0.5027 0.8975 0.9290; 0.6689 0.0005 0.2098; 0.8311 0.2497 0.1884; 0.6685 0.1644 0.4460; 0.8307 0.4128 0.4363; 0.6667 0.9994 0.6881; 0.8354 0.2513 0.6852; 0.6830 0.1761 0.9229; 0.8317 0.4157 0.9381; 0.6680 0.5012 0.1871; 0.8331 0.7510 0.2098; 0.6682 0.6627 0.4413; 0.8357 0.9157 0.4459; 0.6684 0.4986 0.6868; 0.8330 0.7489 0.6878; 0.6558 0.6579 0.9302; 0.8520 0.9239 0.9230"}}, "run_times": ["one phase's search with PET-MAD, and its r²SCAN+rVV10 relaxations in our DFT code, 2 runs (96 atoms): 151 to 222 s each on 8 vCPUs (AMD EPYC).", "r²SCAN+rVV10 relaxations and responses to fields and strains, for 1 phase, in our DFT code (96 atoms): 49 s on one H200.", "the phases relaxed again in r²SCAN, in our DFT code, with steps from PET-MAD (96 atoms): 53 s on 8 vCPUs (AMD EPYC).", "r²SCAN relaxations and responses to fields and strains, for 1 phase, in our DFT code (96 atoms): 31 s on one H200.", "the phases relaxed again in PBEsol, in our DFT code, with steps from PET-MAD (96 atoms): 46 s on 8 vCPUs (AMD EPYC).", "PBEsol relaxations and responses to fields and strains, for 1 phase, in our DFT code (96 atoms): 34 s on one H200.", "the phases relaxed again in LDA, in our DFT code, with steps from PET-MAD (96 atoms): 43 s on 8 vCPUs (AMD EPYC).", "LDA relaxations and responses to fields and strains, for 1 phase, in our DFT code (96 atoms): 24 s on one H200.", "HSE06 relaxations and responses to fields and strains, for 1 phase, in our DFT code (96 atoms): 108 s on one H200."]}